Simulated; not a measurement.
{"formula": "KNaCaMg5Si8O22F2", "space_group": "C2", "property": "orbital make-up of the electronic states", "method": {"name": "r²SCAN, with Löwdin's projections of the states", "program": "our DFT code", "known_error": "In our tests on 61 crystals, our DFT code and VASP agreed within 0.05 eV on a centre and 1 point on a share nine times in ten, but another choice of orbitals often changes a share by 10 to 60% of itself, and typically moves a centre by 0.1 eV, or by 0.3 for an early metal's d and 0.7 for a metal's p."}, "notes": ["Our DFT code projects the states on free atoms' orbitals, made orthogonal by Löwdin's method, and our own script averages over energy, so counts and shares are approximate.", "A shell's centre is the mean energy of the middle 80% of its filled states, over all its element's atoms, and its marks are the means around their 10% and 90% points. Its count includes its share of the bonds, so a formally empty shell has one too.", "What a shell has below the lowest energy that is counted, as in the 2s bands of N, O and F, is left out, so its count can be short.", "Energies are from the valence-band top, and states are counted down to −12 eV, or −17 for K 3p. A shell may have gaps between its marks, so its centre is a mean and needn't be a level. Weight in a distant band can pull a mark far out, and the centre too.", "The shares of the highest filled and the lowest empty state are means over any states that are degenerate with them. Those within 0.3 eV can differ, since a flatter band nearby can outweigh that state.", "The empty d shell of Ca is projected on for the shares, and not for the counts.", "The d shell of Ca is wide enough to take in part of the neighbours' states, so its weight in the filled states can be too high.", "The remaining notes are on the crystal's structure and ground state.", "The gap in r²SCAN is typically 20 to 30% too narrow, by our tests."], "caution": "Some of these results are doubtful; see the notes after them.", "structure": {"cell": {"a": 9.989, "b": 17.953, "c": 5.267, "beta": 104.95}, "sites": [["K", "2a", 0, 0, 0], ["Na", "2b", 0, 0.2218, 0.5], ["Ca", "2b", 0, 0.7745, 0.5], ["Mg", "2a", 0, 0.3155, 0], ["Mg", "2a", 0, 0.4959, 0], ["Mg", "2a", 0, 0.6735, 0], ["Mg", "2b", 0, 0.4058, 0.5], ["Mg", "2b", 0, 0.5852, 0.5], ["Si", "4c", 0.2151, 0.1689, 0.1966], ["Si", "4c", 0.2149, 0.8248, 0.192], ["Si", "4c", 0.2242, 0.082, 0.6987], ["Si", "4c", 0.2242, 0.9116, 0.6978], ["O", "4c", 0.1094, 0.5819, 0.2186], ["O", "4c", 0.1103, 0.4113, 0.2202], ["O", "4c", 0.1164, 0.6673, 0.7231], ["O", "4c", 0.1197, 0.3291, 0.7308], ["O", "4c", 0.1344, 0.7488, 0.2031], ["O", "4c", 0.1437, 0.2469, 0.2041], ["O", "4c", 0.1531, 0.8649, 0.8969], ["O", "4c", 0.1567, 0.8786, 0.4039], ["O", "4c", 0.1585, 0.1267, 0.9068], ["O", "4c", 0.1607, 0.1133, 0.4038], ["O", "4c", 0.1662, 0.9966, 0.6951], ["F", "4c", 0.1012, 0.4967, 0.7139]], "relaxed_in": "r²SCAN", "starting_structure": "a calculated one from the Materials Project"}, "values": {"filled_shells": {"K 3p": {"electrons_per_atom": 6.0, "centre_eV": -11.47, "lower_mark_eV": -11.5, "upper_mark_eV": -11.4}, "Si 3p": {"electrons_per_atom": 0.9, "centre_eV": -4.72, "lower_mark_eV": -7.3, "upper_mark_eV": -2.1}, "O 2p": {"electrons_per_atom": 5.3, "centre_eV": -2.86, "lower_mark_eV": -6.2, "upper_mark_eV": -0.7}, "F 2p": {"electrons_per_atom": 5.8, "centre_eV": -3.58, "lower_mark_eV": -4.8, "upper_mark_eV": -2.5}}, "shares_within_0.3_eV_of_the_valence_band_top_percent": {"O 2p": 95, "Si 3p": 2, "the rest": 2}, "shares_within_0.3_eV_of_the_conduction_band_bottom_percent": {"O 2p": 2, "Ca 3d": 1, "Si 3p": 1, "the rest": 96}, "shares_of_the_highest_filled_state_percent": {"O 2p": 96, "Si 3p": 2, "the rest": 2}, "shares_of_the_lowest_empty_state_percent": {"Ca 3d": 1, "O 2p": 1, "the rest": 98}}, "ground_state": {"method": "r²SCAN", "program": "our DFT code", "energy_above_hull_meV_per_atom": 0, "magnetic_order": "none"}, "notes_on_the_results": {"notes": ["The highest energy at which K 3p holds most of the states is −11.43 eV, and the next band begins 2.10 eV above that.", "The rest of the states lies in shells that aren't named, such as most elements' outer s, or in no orbital, as between the atoms. At the conduction-band bottom it is so large that the named shells are a poor description. Most metals' empty p shells aren't projected on, so their neighbours' counts and shares take in part of that weight.", "The remaining notes are on the crystal's structure and ground state.", "The crystal's relaxation began in space group P1 with 40 atoms in the primitive cell, and ended within 0.03 Å of the higher symmetry of space group C2."]}, "run_times": {"this_property": ["Our DFT code, r²SCAN single point with density of states, 2 runs (40 atoms, 45 k-points, 539-point k-mesh for the density of states): 5.2 to 7.1 min each on 16 vCPUs (Intel Xeon).", "Of these, the runs added for the analysis of the shells (methods run: r²SCAN) used 83 vCPU-minutes.", "Of these, the runs added for the analysis of the band edges (methods run: r²SCAN) used 1.9 vCPU-hours.", "A calculation may also rest on runs that weren't added for it."]}}